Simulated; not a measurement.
{"formula": "La6SiAs2S3", "space_group": "C2/m", "property": "plasma frequency and Fermi velocity", "method": {"name": "r²SCAN+rVV10", "program": "The DFT code and BoltzTraP2 26.3.1", "known_error": "In our tests on 28 metals, its plasma frequencies missed the measured ones by 13% in the median and were mostly too high, most of all in the magnets Fe and FeSn, at 1.7 and 2.6 times the measured."}, "notes": ["BoltzTraP2 interpolated the bands from 457 irreducible k-points. The sums over the Fermi surface are at 300 K, without spin–orbit coupling. The plasma frequency is Drude's, unscreened. All electrons are taken to have one mean free path λ, which isn't calculated. Correlations that make electrons heavier are left out."], "values": {"plasma_frequency_eV": 3.49, "rms_fermi_velocity_1e5_m_per_s": 6.38, "resistivity_times_mean_free_path_1e-16_ohm_m2": 26.8, "lowest_plasma_frequency_eV": 3.4, "highest_plasma_frequency_eV": 3.58, "resistivity_times_mean_free_path_along_best_axis_1e-16_ohm_m2": 26.1, "resistivity_times_mean_free_path_along_worst_axis_1e-16_ohm_m2": 27.7}, "structure": {"cell": {"a": 18.586, "b": 4.284, "c": 8.525, "beta": 102.66}, "sites": [["La", "4i", 0.1654, 0, 0.0812], ["La", "4i", 0.1661, 0, 0.584], ["La", "4i", 0.4995, 0, 0.2479], ["Si", "2a", 0, 0, 0], ["As", "4i", 0.3324, 0, 0.6648], ["S", "2c", 0, 0, 0.5], ["S", "4i", 0.3325, 0, 0.1678]], "relaxed_in": "r²SCAN+rVV10", "starting_structure": "a calculated one from the Alexandria database"}, "ground_state": {"method": "r²SCAN+rVV10", "program": "dft", "energy_above_hull_meV_per_atom": 16, "magnetic_order": "none"}, "notes_on_the_results": {"notes": ["The plasma frequency is 3.58 eV at 6° from the normal to the bc plane, 3.47 at 6° from c and 3.40 along b, with a root mean square of 3.49. On their own k-mesh, these sums have 0.31 states per eV and atom at the Fermi level.", "The resistivity times λ is 26.1 × 10⁻¹⁶ Ω m² at 6° from the normal to the bc plane, 26.6 along b and 27.7 at 6° from c, with a harmonic mean of 26.8."]}, "run_times": {"this_property": ["r²SCAN+rVV10 single point with band energies, 5 runs (12 atoms, 162 k-points): from 15 s (bands at 69 k-points) to 32 s (bands at 457 k-points) on 16 vCPUs (AMD EPYC), summing to 1.9 min.", "BoltzTraP2, band interpolation and Boltzmann transport, 3 runs (12 atoms, 4 bands): from 3 s (69 irreducible k-points) to 4 s (176 irreducible k-points) on 4 vCPUs (AMD EPYC), summing to 10 s.", "Together these used 31 vCPU-minutes."]}}